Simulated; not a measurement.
{"formula": "ZrFe4P2", "space_group": "P4_2/mnm", "property": "electric field gradients and quadrupole couplings", "method": {"name": "r²SCAN", "program": "dft", "known_error": "In our tests on 74 crystals, none a known magnet or with a U, 83 quadrupole couplings lay typically 10% from the measured ones, but small ones can be far off, and in four salts with nearly degenerate d orbitals Fe's Mössbauer splittings were mostly 1.6 to 3 times too large."}, "notes": ["The gradients are for atoms at rest. Vzz is the tensor's principal value of largest size. A coupling is the size of eQVzz/h, for the isotope's tabulated quadrupole moment Q (Stone, IAEA, INDC(NDS)-0833, 2021).", "The gradients are those of the magnetic state, whose order, uneven filling of the orbitals or slight distortion can give a site a gradient or an asymmetry that the structure's symmetry forbids. Where it makes a site's atoms differ, the largest is given. An NQR line leaves out the hyperfine field of that order, which would split it.", "The remaining notes are on the crystal's structure and ground state.", "r²SCAN can give a metal moments that are too large, or that the real one lacks, and can choose the wrong order."], "caution": "Some of these results are doubtful; see the notes after them.", "structure": {"cell": {"a": 7.03, "c": 3.636}, "sites": [["Zr", "2a", 0, 0, 0], ["Fe", "8i", 0.1597, 0.5898, 0], ["P", "4f", 0.289, 0.289, 0]], "relaxed_in": "r²SCAN", "starting_structure": "a calculated one from the Materials Project"}, "values": {"sites": {"Zr": {"Vzz_1e21_V_per_m2": 1.01, "asymmetry": 0.71, "Vzz_axis": "at right angles to c", "isotope": "91Zr", "quadrupole_coupling_size_MHz": 4.28, "highest_NQR_line_MHz": 1.19}, "Fe": {"Vzz_1e21_V_per_m2": -2.41, "asymmetry": 0.39}, "P": {"Vzz_1e21_V_per_m2": -0.44, "asymmetry": 0.46}}}, "ground_state": {"method": "r²SCAN", "program": "dft", "energy_above_hull_meV_per_atom": 0, "magnetic_order": "ferromagnetic"}, "notes_on_the_results": {"notes": ["At Fe and P, a coarser mesh of k-points may change the gradient by up to a quarter, or by 0.04 × 10²¹ V/m² where it is small."]}, "run_times": {"this_property": ["r²SCAN single point with electric field gradients, 2 runs (14 atoms, spin-polarised): 28 s (450 k-points) and 55 s (1,078 k-points) on 16 vCPUs (AMD EPYC)."]}}